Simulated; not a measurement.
{"formula": "BiInSn2Se5", "space_group": "Cmc2_1", "property": "orbital make-up of the electronic states", "method": {"name": "r²SCAN+rVV10, with Löwdin's projections of the states", "program": "our DFT code", "known_error": "In our tests on 61 crystals, our DFT code and VASP agreed within 0.05 eV on a centre and 1 point on a share nine times in ten, but another choice of orbitals often changes a share by 10 to 60% of itself, and typically moves a centre by 0.1 eV, or by 0.3 for an early metal's d and 0.7 for a metal's p."}, "notes": ["Our DFT code projects the states on free atoms' orbitals, made orthogonal by Löwdin's method, and our own script averages over energy, so counts and shares are approximate.", "A shell's centre is the mean energy of the middle 80% of its filled states, over all its element's atoms, and its marks are the means around their 10% and 90% points. Its count includes its share of the bonds, so a formally empty shell has one too.", "Energies are from the valence-band top, and states are counted down to −17 eV. A shell may have gaps between its marks, so its centre is a mean and needn't be a level. Weight in a distant band can pull a mark far out, and the centre too.", "The shares of the highest filled and the lowest empty state are means over any states that are degenerate with them. Those within 0.3 eV can differ, since a flatter band nearby can outweigh that state.", "The rest of the states lies in shells that aren't named, such as most elements' outer s, or in no orbital, as between the atoms.", "These states are calculated without spin–orbit coupling, which would split Bi 6p, In 5p, Se 4p and Sn 5p.", "The remaining notes are on the crystal's structure and ground state.", "Without spin–orbit coupling, the gap in r²SCAN+rVV10 of a compound of Pb, Bi or Po can be far wider than the real one, as it is in PbTe and Bi₂Te₃.", "With spin–orbit coupling a gap in r²SCAN+rVV10 is usually too narrow, so it needn't be nearer the real one than the gap without."], "caution": "The crystal's structure or ground state is in some doubt; see the notes after the results.", "structure": {"cell": {"a": 4.088, "b": 18.462, "c": 13.318}, "sites": [["Bi", "4a", 0, 0.2007, 0], ["In", "4a", 0, 0.4545, 0.4041], ["Sn", "4a", 0, 0.1284, 0.2946], ["Sn", "4a", 0, 0.1374, 0.6451], ["Se", "4a", 0, 0.0351, 0.0236], ["Se", "4a", 0, 0.2902, 0.6595], ["Se", "4a", 0, 0.3172, 0.3458], ["Se", "4a", 0, 0.3547, 0.9999], ["Se", "4a", 0, 0.4714, 0.7431]], "relaxed_in": "r²SCAN+rVV10", "starting_structure": "a calculated one from the Alexandria database"}, "values": {"filled_shells": {"Bi 6s": {"electrons_per_atom": 2.0, "centre_eV": -10.28, "lower_mark_eV": -13.8, "upper_mark_eV": -3.3}, "Bi 6p": {"electrons_per_atom": 2.3, "centre_eV": null, "lower_mark_eV": null, "upper_mark_eV": -1.9}, "In 5s": {"electrons_per_atom": 1.0, "centre_eV": -6.29, "lower_mark_eV": -13.1, "upper_mark_eV": -3.8}, "In 5p": {"electrons_per_atom": 1.6, "centre_eV": null, "lower_mark_eV": null, "upper_mark_eV": -1.6}, "Sn 5s": {"electrons_per_atom": 1.9, "centre_eV": -5.63, "lower_mark_eV": -8.1, "upper_mark_eV": -0.8}, "Sn 5p": {"electrons_per_atom": 1.7, "centre_eV": null, "lower_mark_eV": null, "upper_mark_eV": -0.9}, "Se 4p": {"electrons_per_atom": 4.5, "centre_eV": -2.48, "lower_mark_eV": -5.4, "upper_mark_eV": -0.8}}, "shares_within_0.3_eV_of_the_valence_band_top_percent": {"Se 4p": 66, "Sn 5s": 20, "Sn 5p": 7, "Bi 6s": 3, "Bi 6p": 2, "In 5p": 1, "the rest": 3}, "shares_within_0.3_eV_of_the_conduction_band_bottom_percent": {"Sn 5p": 51, "Bi 6p": 19, "Se 4p": 13, "In 5p": 2, "In 5s": 1, "Sn 5s": 1, "the rest": 13}, "shares_of_the_highest_filled_state_percent": {"Se 4p": 64, "Sn 5s": 23, "Sn 5p": 4, "Bi 6s": 3, "In 5p": 1, "Bi 6p": 1, "the rest": 3}, "shares_of_the_lowest_empty_state_percent": {"Sn 5p": 38, "Bi 6p": 27, "Se 4p": 10, "In 5s": 3, "In 5p": 2, "Sn 5s": 2, "the rest": 18}}, "ground_state": {"method": "r²SCAN+rVV10", "program": "our DFT code", "energy_above_hull_meV_per_atom": 29, "magnetic_order": "none"}, "notes_on_the_results": {"notes": ["Part of Bi 6p lies far down, among the s bands, which pull its lower mark down to −11.0 eV, and can pull its centre too, which comes out at −4.08 eV, so neither is given as a value.", "Part of In 5p lies far down, among the s bands, which pull its lower mark down to −13.1 eV, and can pull its centre too, which comes out at −5.76 eV, so neither is given as a value.", "Part of Sn 5p lies far down, among the s bands, which pull its lower mark down to −11.5 eV, and can pull its centre too, which comes out at −3.44 eV, so neither is given as a value.", "The remaining notes are on the crystal's structure and ground state.", "The ground state's band edges weren't searched for again with spin–orbit coupling, so its gap with that may be too wide."]}, "run_times": {"this_property": ["Our DFT code, r²SCAN+rVV10 single point with density of states (18 atoms, 147 k-points, 980-point k-mesh for the density of states): 4.0 min on 16 vCPUs (AMD EPYC)."]}}